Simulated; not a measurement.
{"formula": "Pd9Cu2In", "space_group": "P4/mmm", "property": "Bader charges", "method": {"name": "r²SCAN, with Bader's analysis of the density", "program": "our DFT code", "known_error": "In our tests on over 100 crystals, our DFT code's and VASP's mean charges of an element differed by 0.01 e in the median, and by about 0.3 e at most, in perchlorates, where our DFT code's match a calculation with all the electrons."}, "notes": ["Sites are numbered by element in the order of the structure's list, and are given only where an element's atoms differ by 0.05 e or more.", "A Bader charge is not an oxidation state: in a salt it's usually smaller, and in an alloy it also counts how the atoms share the space.", "Our own script averages the atoms' charges, and gives any maximum of the density on a bond between two like atoms of a non-metal or metalloid to those atoms.", "Electrons between the atoms, as in an electride, count as an atom's unless the density has a maximum there."], "structure": {"cell": {"a": 3.911, "c": 11.565}, "sites": [["Pd", "1a", 0, 0, 0], ["Pd", "2e", 0, 0.5, 0.5], ["Pd", "2g", 0, 0, 0.339], ["Pd", "4i", 0, 0.5, 0.1768], ["Cu", "2h", 0.5, 0.5, 0.3387], ["In", "1c", 0.5, 0.5, 0]], "relaxed_in": "r²SCAN", "starting_structure": "a calculated one from the Alexandria database"}, "values": {"mean_charges_e": {"Pd": -0.17, "Cu": 0.31, "In": 0.86}, "charges_of_unlike_sites_e": {"Pd1": -0.29, "Pd2": -0.11, "Pd3": -0.1, "Pd4": -0.19}, "mean_basin_volumes_Å3": {"Pd": 15.6, "Cu": 11.3, "In": 14.2}}, "ground_state": {"method": "r²SCAN", "program": "our DFT code", "energy_above_hull_meV_per_atom": 22, "magnetic_order": "none"}, "run_times": {"this_property": ["Our DFT code, r²SCAN single point with Bader charges (12 atoms, 486 k-points): 93 s on 4 vCPUs (Intel Xeon)."]}}